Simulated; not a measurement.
{"formula": "SrTiO3", "space_group": "I4/mcm", "property": "Raman spectrum", "method": {"name": "harmonic modes at Γ, from force constants, Born charges and Raman tensors by perturbation theory in r²SCAN, with Placzek's formula for a powder's areas at 532 nm and 300 K, off resonance", "program": "The DFT code, with our own scripts for the modes, their symmetries and their areas", "known_error": "In our tests on 40 insulators, half of 110 measured Raman lines were met within 1.4%, and nine in ten within 7%; none of those crystals had an imaginary mode at Γ."}, "notes": ["Strongest means of largest area. Widths aren't calculated, and a narrow line may stand taller.", "Only a few kinds of bond are examined in naming a mode's motion, so it may also stretch others.", "The remaining notes are on the crystal's structure and ground state.", "The gap in r²SCAN is typically 20 to 30% too narrow, by our tests."], "caution": "Some of these results are doubtful; see the notes after them.", "structure": {"cell": {"a": 5.518, "c": 7.827}, "sites": [["Sr", "4b", 0, 0.5, 0.25], ["Ti", "4c", 0, 0, 0], ["O", "4a", 0, 0, 0.25], ["O", "8h", 0.2333, 0.7333, 0]], "relaxed_in": "r²SCAN", "starting_structure": "a calculated one from the Materials Project"}, "values": {"lines_allowed_by_symmetry": 7, "strongest_line_cm-1": null, "strongest_line_percent_of_area": null, "strongest_line_efficiency_1e-9_per_cm_per_sr": null, "total_efficiency_1e-9_per_cm_per_sr": null, "lines": [{"frequency_cm-1": 25, "symmetry": "Eg", "area_percent_of_strongest": null, "kinetic_energy_and_motion": "O 100%"}, {"frequency_cm-1": 88, "symmetry": "A1g", "area_percent_of_strongest": null, "kinetic_energy_and_motion": "O 100%"}, {"frequency_cm-1": 139, "symmetry": "Eg", "area_percent_of_strongest": null, "kinetic_energy_and_motion": "Sr 99%"}, {"frequency_cm-1": 142, "symmetry": "B2g", "area_percent_of_strongest": null, "kinetic_energy_and_motion": "Sr 100%"}, {"frequency_cm-1": 444, "symmetry": "B2g", "area_percent_of_strongest": null, "kinetic_energy_and_motion": "O 100%"}, {"frequency_cm-1": 445, "symmetry": "Eg", "area_percent_of_strongest": null, "kinetic_energy_and_motion": "O 100%"}, {"frequency_cm-1": 474, "symmetry": "B1g", "area_percent_of_strongest": null, "kinetic_energy_and_motion": "O 100%; stretches Ti–O"}], "optical_modes_by_where_symmetry_allows_them": {"Raman": "A1g + B1g + 2B2g + 3Eg", "infrared": "3A2u + 5Eu", "neither Raman nor infrared": "A1u + 2A2g + B1u"}, "mean_electronic_permittivity": 5.65}, "measured": ["The measured highest infrared-active phonon that isn't an LO mode is 546 cm⁻¹, at room temperature, by infrared reflectivity, on a bulk crystal, for the crystal whose published structure has space group Pm-3m (Xu et al., Nature Communications, 2024).", "A measured frequency includes anharmonicity, which a harmonic one leaves out, and a mode that the measurement doesn't see can lie higher.", "Measured on SrTiO3 (perovskite, Pm-3m): electronic permittivity 5.2."], "ground_state": {"method": "r²SCAN", "program": "dft", "energy_above_hull_meV_per_atom": 0, "magnetic_order": "none"}, "notes_on_the_results": {"notes": ["Its lines under 50 cm⁻¹ aren't counted among the strongest, in the shares or in the efficiencies. They lie close to the laser's own line, and their areas go nearly as the inverse square of an unsure frequency. As calculated, and in percent of the strongest line above 50 cm⁻¹, the area is 90 at 25 cm⁻¹.", "By the unsettled areas, the line of largest area above 50 cm⁻¹, at 88 cm⁻¹ and of symmetry A1g, has an efficiency of 58.6 × 10⁻⁹ per cm and steradian, and 57% of the area of all the lines above 50 cm⁻¹. Together, they have 102 × 10⁻⁹ per cm and steradian.", "No strongest line or area counts as a value, since the structure is unstable as calculated.", "In the vibration at 88 cm⁻¹, with the largest move of an atom taken as 0.1 Å, the first-order changes of length include −0.07 to +0.07 Å for Sr–O (2.67 to 2.86 Å long, and changing most at 2.86).", "For the three strongest lines above 50 cm⁻¹ by the unsettled areas, the sites with at least 15% of the kinetic energy are: O2 (100%) in the A1g line at 88 cm⁻¹; Sr (100%) in the B2g line at 142 cm⁻¹; O2 (100%) in the B1g line at 474 cm⁻¹. An element's sites are numbered in the structure's order.", "With a least direct gap of only 2.31 eV in r²SCAN, the Raman strengths are rough, and in our test a gap of 1.2 eV gave ZnO the wrong strongest line. They grow fast as a gap narrows, so any error in the gap shows in them, and a laser of 2.33 eV that is near the real gap, or above it, gives other strengths, by resonance.", "An imaginary frequency means that in r²SCAN the crystal would distort along that vibration. Moving the atoms along the vibration at 88i cm⁻¹ would lower the space group to Ima2 or Fmm2, or further, depending on how its components are combined.", "An imaginary mode, Eu at 88i cm⁻¹, isn't Raman-active, and so isn't among the lines.", "Its harmonic spectrum, by frozen waves, has a mode of 86i cm⁻¹ at Γ, so the crystal may distort at 0 K, and all of this is for the undistorted structure."]}, "run_times": {"this_property": ["r²SCAN DFPT Γ-point phonons, permittivity and Born charges with their ground state (10 atoms, 5×5×5 k-mesh, further k-points of its own for the field's response): 16 s on 16 vCPUs (AMD EPYC).", "r²SCAN DFPT Raman tensors and χ⁽²⁾ with their ground state (10 atoms, 4×4×4 k-mesh, 5×5×5 k-mesh for the density and further k-points of its own for the field's response): 32 s on 16 vCPUs (AMD EPYC).", "Together these used 13 vCPU-minutes."]}}